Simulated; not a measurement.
{"formula": "Ti5P3", "space_group": "P6_3/mcm", "property": "plasma frequency and Fermi velocity", "method": {"name": "r²SCAN", "program": "The DFT code and BoltzTraP2 26.3.1", "known_error": "In our tests on 28 metals, its plasma frequencies missed the measured ones by 13% in the median and were mostly too high, most of all in the magnets Fe and FeSn, at 1.7 and 2.6 times the measured."}, "notes": ["BoltzTraP2 interpolated the bands from 518 irreducible k-points. The sums over the Fermi surface are at 300 K, without spin–orbit coupling. The plasma frequency is Drude's, unscreened. All electrons are taken to have one mean free path λ, which isn't calculated. Correlations that make electrons heavier are left out.", "These are the figures of the magnetic order that is given, and can change much with that order."], "caution": "The crystal's structure or ground state is in some doubt; see the notes after the results.", "structure": {"cell": {"a": 7.27, "c": 5.05}, "sites": [["Ti", "4d", "1/3", "2/3", 0], ["Ti", "6g", 0.2583, 0, 0.25], ["P", "6g", 0.6164, 0, 0.25]], "relaxed_in": "r²SCAN", "starting_structure": "a calculated one from the Materials Cloud three-dimensional crystals database, as copied in the data set Massive Atomic Diversity"}, "values": {"plasma_frequency_eV": 2.5, "rms_fermi_velocity_1e5_m_per_s": 1.98, "resistivity_times_mean_free_path_1e-16_ohm_m2": 17.9, "lowest_plasma_frequency_eV": 2.05, "highest_plasma_frequency_eV": 3.21, "resistivity_times_mean_free_path_along_best_axis_1e-16_ohm_m2": 11.9, "resistivity_times_mean_free_path_along_worst_axis_1e-16_ohm_m2": 24.0, "spin_polarisation_of_current_percent": -19}, "ground_state": {"method": "r²SCAN", "program": "dft", "energy_above_hull_meV_per_atom": 33, "magnetic_order": "ferromagnetic", "kind_of_order_is_decided_in_this_method": false}, "notes_on_the_results": {"notes": ["The plasma frequency is 2.05 eV in the ab plane and 3.21 along c, with a root mean square of 2.50.", "The resistivity times λ is 24.0 × 10⁻¹⁶ Ω m² in the ab plane and 11.9 along c, with a harmonic mean of 17.9.", "The mean plasma frequency is 1.59 eV for the majority spin and 1.93 eV for the minority spin, which add in squares. In these sums the two spins have 0.56 and 0.32 states per eV and atom, with root-mean-square velocities of 1.58 and 2.53 × 10⁵ m/s. With one relaxation time, the current's spin polarisation is 19%, in favour of the minority spin.", "The remaining notes are on the crystal's structure and ground state.", "Another structure of this formula, one from the Materials Project in space group Pnma, lies 11 meV per atom below the crystal.", "The magnetic order is undecided, since the lowest states are too close to rank with confidence. DFT often gives a metal weak moments that the real one lacks, so this one's may not be real."]}, "run_times": {"this_property": ["r²SCAN single point with band energies, 7 runs (16 atoms, 480 k-points, spin-polarised): from 18 s (bands at 40 k-points) to 53 s (bands at 320 k-points) on 16 vCPUs (AMD EPYC), summing to 4.4 min.", "BoltzTraP2, band interpolation and Boltzmann transport, 4 runs (16 atoms, 20 bands): from 5 s (40 irreducible k-points) to 7 s (518 irreducible k-points) on 4 vCPUs (Intel Xeon), summing to 23 s.", "Together these used 72 vCPU-minutes."]}}